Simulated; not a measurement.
{"formula": "Zr4Ni3Pt", "space_group": "Pmm2", "property": "Bader charges", "method": {"name": "r²SCAN, with Bader's analysis of the density", "program": "our DFT code", "known_error": "In our tests on over 100 crystals, our DFT code's and VASP's mean charges of an element differed by 0.01 e in the median, and by about 0.3 e at most, in perchlorates, where our DFT code's match a calculation with all the electrons."}, "notes": ["Sites are numbered by element in the order of the structure's list, and are given only where an element's atoms differ by 0.05 e or more.", "A Bader charge is not an oxidation state: in a salt it's usually smaller, and in an alloy it also counts how the atoms share the space.", "Our own script averages the atoms' charges, and gives any maximum of the density on a bond between two like atoms of a non-metal or metalloid to those atoms.", "Electrons between the atoms, as in an electride, count as an atom's unless the density has a maximum there.", "The values leave out spin–orbit coupling."], "values": {"mean_charges_e": {"Zr": 1.54, "Ni": -1.4, "Pt": -1.97}, "charges_of_unlike_sites_e": {"Zr1": 1.64, "Zr2": 1.52, "Zr3": 1.47, "Zr4": 1.52, "Ni1": -1.46, "Ni2": -1.48, "Ni3": -1.25}, "mean_basin_volumes_Å3": {"Zr": 14.4, "Ni": 18.8, "Pt": 24.4}}, "structure": {"cell": {"a": 3.327, "b": 4.12, "c": 10.085}, "sites": [["Zr", "1a", 0, 0, 0], ["Zr", "1b", 0, 0.5, 0.2903], ["Zr", "1c", 0.5, 0, 0.5061], ["Zr", "1d", 0.5, 0.5, 0.7751], ["Ni", "1a", 0, 0, 0.7252], ["Ni", "1b", 0, 0.5, 0.5619], ["Ni", "1c", 0.5, 0, 0.2377], ["Pt", "1d", 0.5, 0.5, 0.0601]], "relaxed_in": "r²SCAN", "starting_structure": "a calculated one from the Alexandria database"}, "ground_state": {"method": "r²SCAN", "program": "our DFT code", "energy_above_hull_meV_per_atom": 14, "magnetic_order": "none"}, "run_times": {"this_property": ["Our DFT code, r²SCAN single point with Bader charges (8 atoms, 640 k-points): 70 s on 4 vCPUs (AMD EPYC)."]}}